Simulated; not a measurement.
{"formula": "SrCuAlS3", "space_group": "P2_1/m", "property": "Bader charges", "method": {"name": "r²SCAN, with Bader's analysis of the density", "program": "our DFT code", "known_error": "In our tests on over 100 crystals, our DFT code's and VASP's mean charges of an element differed by 0.01 e in the median, and by about 0.3 e at most, in perchlorates, where our DFT code's match a calculation with all the electrons."}, "notes": ["Sites are numbered by element in the order of the structure's list, and are given only where an element's atoms differ by 0.05 e or more.", "A Bader charge is not an oxidation state: in a salt it's usually smaller, and in an alloy it also counts how the atoms share the space.", "Our own script averages the atoms' charges, and gives any maximum of the density on a bond between two like atoms of a non-metal or metalloid to those atoms.", "The remaining notes are on the crystal's structure and ground state.", "r²SCAN puts Cu's and Ag's filled d levels too high, so such a compound's gap is typically 0.6 to 1.1 eV too narrow, and can close."], "values": {"mean_charges_e": {"Sr": 1.53, "Cu": 0.38, "Al": 2.35, "S": -1.42}, "charges_of_unlike_sites_e": {"S1": -1.45, "S2": -1.56, "S3": -1.24}, "mean_basin_volumes_Å3": {"Sr": 18.4, "Cu": 11.7, "Al": 5.0, "S": 27.1}}, "structure": {"cell": {"a": 7.713, "b": 3.749, "c": 8.392, "beta": 106.39}, "sites": [["Sr", "2e", 0.2043, 0.25, 0.2541], ["Cu", "2e", 0.0737, 0.25, 0.5855], ["Al", "2e", 0.6684, 0.25, 0.15], ["S", "2e", 0.1222, 0.25, 0.8682], ["S", "2e", 0.5486, 0.25, 0.8559], ["S", "2e", 0.7555, 0.25, 0.45]], "relaxed_in": "r²SCAN", "starting_structure": "a calculated one from the Open Quantum Materials Database"}, "ground_state": {"method": "r²SCAN", "program": "our DFT code", "energy_above_hull_meV_per_atom": 103, "magnetic_order": "none"}, "run_times": {"this_property": ["Our DFT code, r²SCAN single point with Bader charges (12 atoms, 168 k-points): 24 s on 4 vCPUs (AMD EPYC)."]}}